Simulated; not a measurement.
{"material": "amorphous SiO₂/largely crystalline HfO₂ with an oxide layer of 50% Ba and 50% Y, at 3.6×10¹⁴ cations/cm²", "family": "thinner and thicker dipole layers between amorphous silica and largely crystalline hafnia", "design": {"dopant": "Y", "codopant": "Ba", "share": 50, "cations": 4}, "added_cations_1e14_per_cm2": {"Ba": 1.81, "Y": 1.81}, "method": "Learned potentials made this structure. NEP89 quenched the two films, and PET-MAD relaxed them, and then, with every mass set to 25 u, melted the middle of the stack at 5000 K, held it at 3200 K for 4.5 ps, cooled it to 1400 K in 9 ps and then to 100 K, and relaxed it. r²SCAN at 500 eV (PAW, Γ point, dipole correction) then relaxed it for up to 12 steps, towards 0.12 eV/Å. Atoms tagged 0 stayed where the potentials put them, and those tagged 2 moved as one body. The undoped stacks' and crystalline oxides' values were calculated beforehand in the DFT code, with the same PAW files. A threshold shift is the vacuum step of a blank, which is the same stack with a layer of HfO₂, less this stack's. The blank's layer has as many cations as this one. What HSE06 adds to the blank is taken from a blank with eight. No cell was tested for whether bonds still join the silica to the hafnia.", "check_against_measurements": "At this dose the method failed its check. With La, Al and Y, mean shifts from the blank were 0.165 V off, where predicting no shift gives 0.166, though the three came out in the measured order. From the stack with no layer, which wasn't the check's zero, they were 0.05 V off. The measured values were interpolated or scaled from other doses, and the other elements and quantities are unchecked at this one. No measured shift was compared for Ba. Measured with Y alone, in other stacks: −0.14 V for 0.1 nm of its oxide, and −0.22 V for 0.7 nm (Zheng et al., IEEE Transactions on Electron Devices, 2022).", "limits": "There is no silicon channel, gate metal or fixed charge, and the layer was put at the interface by hand. The potentials have no explicit long-range electrostatics. PET-MAD's energies favour large dipoles more than r²SCAN's do, so it probably exaggerates differences between layers. The slab's free faces can set its gap. The melt's height is fixed by an assumed volume for each oxide, which the added thickness mostly repeats.", "note": "This is one small glass. Its step scatters from glass to glass by 0.6 to 1.2 V, depending on the layer, so only the mean of many is a prediction. A state's shares are as the DFT code divides it among the atoms, and another division would give other shares.", "zero_of_the_shifts": "The blank only adds HfO₂ to HfO₂, which should shift nothing, yet its vacuum step lies 0.21 ± 0.05 V from that of the stack with no layer, for an unknown cause. So the zero of these shifts is unsure by about that much, and those from the blank were mostly more negative than the measured ones.", "threshold_shift_of_all_cells_V": {"mean": -0.535, "standard_error": 0.074, "cells": 128, "mean_from_the_stack_with_no_layer": -0.322}, "r2SCAN": {"vacuum_step_hafnia_less_silica_eV": -2.107, "slab_gap_eV": 3.946, "highest_filled_state_shares": {"O": 0.93, "Si": 0.0, "Hf": 0.05, "Y": 0.01, "Ba": 0.0}, "lowest_empty_state_shares": {"O": 0.37, "Si": 0.0, "Hf": 0.62, "Y": 0.0, "Ba": 0.0}, "threshold_shift_V": -0.263, "largest_force_left_eV_per_angstrom": 0.071, "dopants": {"Ba": {"effective_coordination_number": 6.0, "oxygen_bond_angstrom": 2.807, "share_of_its_oxygens_on_Si": 0.58, "share_of_its_oxygens_on_Hf": 0.67}, "Y": {"effective_coordination_number": 5.03, "oxygen_bond_angstrom": 2.273, "share_of_its_oxygens_on_Si": 0.3, "share_of_its_oxygens_on_Hf": 0.8}}, "Si_O_Si_bridges": 41, "oxygens_on_one_Si": 14, "O_O_bonds": 0}, "structure_from_the_learned_potentials": {"cell_angstrom": [10.5, 10.5, 29.0], "elements": "O O Si O Si Si Si O O O O Si O O O O O O O Si O Si O Si O Si Si O O Si O Si O O O O O Si O O Si O Si Si O O Si O O O O Si Si O O O Si O Si O O O O O O O O Si O Si Si O O O O O Hf O O Hf Hf Hf O O Hf O O O O O Hf O O Hf Hf Hf Hf O O O O O Hf O Hf O O O Hf O O O O O O O Hf Hf Hf Hf Hf O Hf Hf O O O O O O Hf O O Hf O O O Hf O O Hf O O O O O Y O Ba O Y O Ba", "tags": "101011100100100101101010100100100100001110111010000001001110011101100010112121111111211222211212121111211221211222221111112121111111211112211111111111111", "positions_angstrom": [[3.671, 1.208, 10.288], [4.858, 1.587, 7.956], [4.904, 6.793, 9.846], [4.294, 5.002, 7.034], [0.523, 3.559, 11.265], [2.682, 1.611, 11.515], [6.114, 6.393, 16.777], [9.667, 4.363, 6.438], [8.791, 8.791, 8.582], [1.523, 2.429, 10.724], [9.619, 6.216, 8.102], [8.195, 3.984, 7.059], [6.116, 9.142, 13.212], [8.882, 0.385, 5.487], [7.023, 5.058, 6.703], [9.523, 3.106, 10.946], [2.601, 3.229, 6.222], [1.962, 0.376, 12.284], [7.213, 2.169, 10.636], [2.325, 1.642, 6.323], [7.686, 5.975, 16.553], [7.65, 1.052, 6.333], [0.672, 9.81, 14.483], [9.894, 7.629, 8.838], [4.032, 7.774, 12.769], [5.708, 5.776, 7.291], [1.197, 8.036, 6.562], [7.579, 4.809, 11.055], [0.794, 8.129, 8.16], [0.125, 5.529, 7.008], [5.636, 7.982, 10.616], [8.999, 10.402, 8.587], [2.305, 1.253, 7.926], [3.422, 5.34, 13.499], [0.942, 1.291, 5.58], [7.701, 0.554, 7.885], [5.988, 5.991, 8.878], [3.509, 1.893, 8.833], [7.22, 9.847, 11.017], [9.715, 5.938, 12.423], [3.305, 6.455, 12.303], [0.524, 9.231, 5.71], [6.573, 8.565, 11.77], [1.903, 0.219, 13.911], [0.73, 4.984, 10.504], [8.339, 3.732, 8.656], [0.38, 6.328, 11.346], [3.242, 3.494, 8.842], [4.696, 9.592, 7.399], [5.389, 7.23, 6.629], [7.774, 2.646, 6.28], [4.857, 0.524, 6.698], [4.173, 8.086, 7.307], [4.06, 5.91, 10.93], [3.883, 7.493, 8.8], [3.593, 0.827, 5.714], [8.134, 3.486, 10.24], [2.205, 2.627, 17.243], [8.087, 5.766, 12.321], [1.544, 5.079, 7.668], [6.196, 0.616, 5.799], [0.776, 3.748, 12.841], [3.508, 2.526, 12.577], [10.168, 7.436, 10.41], [0.556, 6.672, 5.941], [9.194, 0.518, 10.079], [1.733, 6.821, 12.034], [10.387, 0.167, 6.067], [2.803, 8.039, 6.446], [2.924, 4.26, 7.437], [8.018, 0.758, 11.209], [10.269, 0.291, 7.677], [3.208, 4.248, 18.912], [8.545, 0.933, 20.69], [6.182, 4.533, 21.689], [1.593, 1.72, 14.544], [1.907, 6.279, 22.666], [5.074, 6.321, 20.275], [5.123, 1.366, 17.637], [1.61, 2.767, 19.14], [4.195, 3.143, 17.397], [0.85, 8.319, 15.945], [5.688, 9.657, 15.896], [8.504, 8.08, 20.563], [9.592, 1.03, 22.444], [7.7, 2.801, 18.99], [0.082, 1.431, 18.685], [6.18, 1.032, 21.696], [8.378, 2.78, 22.791], [3.237, 8.031, 22.628], [7.07, 6.285, 21.071], [9.86, 6.389, 18.308], [9.6, 3.746, 16.846], [1.908, 9.776, 22.67], [4.208, 8.061, 20.829], [7.071, 2.781, 21.072], [3.232, 5.9, 15.782], [8.376, 6.275, 22.786], [5.052, 5.206, 17.25], [2.014, 6.628, 17.277], [8.777, 0.99, 16.562], [2.701, 7.732, 15.139], [9.594, 4.531, 22.431], [3.754, 8.821, 18.434], [5.442, 9.848, 17.796], [3.233, 1.028, 22.617], [0.156, 2.772, 21.728], [7.381, 9.9, 18.839], [7.071, 9.782, 21.074], [8.608, 4.43, 20.725], [2.623, 6.312, 20.733], [8.376, 9.776, 22.797], [0.155, 6.278, 21.73], [0.154, 9.776, 21.739], [6.18, 8.032, 21.698], [0.868, 4.526, 23.504], [4.177, 4.559, 20.772], [4.168, 1.069, 20.837], [8.584, 1.085, 18.495], [8.933, 4.564, 18.568], [1.266, 6.294, 19.058], [5.185, 6.901, 15.486], [9.593, 8.031, 22.44], [8.364, 7.797, 18.356], [3.235, 4.532, 22.616], [9.508, 8.754, 17.101], [5.187, 9.83, 20.188], [2.778, 9.708, 20.878], [10.048, 7.26, 15.0], [7.504, 5.985, 19.154], [4.526, 8.705, 14.464], [0.993, 8.203, 19.424], [0.867, 1.031, 23.513], [2.379, 3.562, 14.035], [2.696, 2.826, 20.894], [3.964, 3.651, 15.473], [1.41, 10.076, 16.987], [1.906, 2.778, 22.664], [0.866, 8.025, 23.511], [3.366, 10.3, 14.399], [2.049, 9.744, 18.806], [0.414, 4.376, 19.321], [2.895, 1.064, 19.22], [5.133, 2.798, 20.195], [8.178, 1.033, 12.772], [7.551, 7.292, 12.166], [0.379, 1.562, 16.375], [1.502, 4.873, 15.281], [8.286, 9.59, 14.702], [6.335, 7.78, 17.71], [9.485, 5.254, 15.172], [7.738, 4.965, 13.677], [6.166, 2.814, 13.187]]}, "structure_after_r2SCAN": {"cell_angstrom": [10.5, 10.5, 29.0], "elements": "O O Si O Si Si Si O O O O Si O O O O O O O Si O Si O Si O Si Si O O Si O Si O O O O O Si O O Si O Si Si O O Si O O O O Si Si O O O Si O Si O O O O O O O O Si O Si Si O O O O O Hf O O Hf Hf Hf O O Hf O O O O O Hf O O Hf Hf Hf Hf O O O O O Hf O Hf O O O Hf O O O O O O O Hf Hf Hf Hf Hf O Hf Hf O O O O O O Hf O O Hf O O O Hf O O Hf O O O O O Y O Ba O Y O Ba", "tags": "101011100100100101101010100100100100001110111010000001001110011101100010112121111111211222211212121111211221211222221111112121111111211112211111111111111", "positions_angstrom": [[3.696, 1.204, 10.279], [4.858, 1.587, 7.956], [4.923, 6.809, 9.837], [4.294, 5.002, 7.034], [0.561, 3.572, 11.268], [2.721, 1.617, 11.504], [6.236, 6.405, 16.753], [9.667, 4.363, 6.438], [8.791, 8.791, 8.582], [1.542, 2.423, 10.735], [9.619, 6.216, 8.102], [8.195, 3.984, 7.059], [6.199, 9.118, 13.216], [8.882, 0.385, 5.487], [7.023, 5.058, 6.703], [9.558, 3.132, 10.938], [2.601, 3.229, 6.222], [2.037, 0.372, 12.286], [7.233, 2.198, 10.637], [2.325, 1.642, 6.323], [7.801, 5.976, 16.537], [7.65, 1.052, 6.333], [0.784, 9.811, 14.477], [9.894, 7.629, 8.838], [4.074, 7.816, 12.766], [5.708, 5.776, 7.291], [1.197, 8.036, 6.562], [7.621, 4.826, 11.059], [0.794, 8.129, 8.16], [0.125, 5.529, 7.008], [5.679, 7.988, 10.598], [8.999, 10.402, 8.587], [2.305, 1.253, 7.926], [3.485, 5.369, 13.486], [0.942, 1.291, 5.58], [7.701, 0.554, 7.885], [5.988, 5.991, 8.878], [3.509, 1.893, 8.833], [7.217, 9.887, 11.014], [9.777, 5.939, 12.414], [3.352, 6.494, 12.3], [0.524, 9.231, 5.71], [6.62, 8.573, 11.75], [2.002, 0.236, 13.909], [0.792, 4.991, 10.503], [8.339, 3.732, 8.656], [0.435, 6.341, 11.33], [3.242, 3.494, 8.842], [4.696, 9.592, 7.399], [5.389, 7.23, 6.629], [7.774, 2.646, 6.28], [4.857, 0.524, 6.698], [4.173, 8.086, 7.307], [4.094, 5.93, 10.933], [3.883, 7.493, 8.8], [3.593, 0.827, 5.714], [8.164, 3.502, 10.239], [2.326, 2.661, 17.236], [8.148, 5.791, 12.306], [1.544, 5.079, 7.668], [6.196, 0.616, 5.799], [0.826, 3.766, 12.847], [3.545, 2.557, 12.548], [10.197, 7.438, 10.405], [0.556, 6.672, 5.941], [9.204, 0.526, 10.076], [1.778, 6.847, 12.03], [10.387, 0.167, 6.067], [2.803, 8.039, 6.446], [2.924, 4.26, 7.437], [8.029, 0.788, 11.201], [10.269, 0.291, 7.677], [3.371, 4.25, 18.903], [8.687, 0.955, 20.69], [6.324, 4.568, 21.681], [1.683, 1.737, 14.535], [2.05, 6.314, 22.658], [5.217, 6.359, 20.274], [5.281, 1.398, 17.591], [1.761, 2.808, 19.141], [4.323, 3.154, 17.356], [0.96, 8.342, 15.941], [5.805, 9.666, 15.886], [8.648, 8.117, 20.558], [9.735, 1.066, 22.436], [7.867, 2.824, 18.996], [0.23, 1.457, 18.709], [6.323, 1.067, 21.688], [8.521, 2.815, 22.783], [3.379, 8.066, 22.62], [7.212, 6.32, 21.063], [9.989, 6.432, 18.325], [9.734, 3.781, 16.837], [2.05, 9.811, 22.662], [4.35, 8.094, 20.83], [7.213, 2.817, 21.064], [3.329, 5.916, 15.778], [8.519, 6.31, 22.778], [5.188, 5.208, 17.231], [2.134, 6.65, 17.285], [8.92, 1.006, 16.582], [2.813, 7.748, 15.149], [9.736, 4.566, 22.423], [3.881, 8.883, 18.4], [5.583, 9.872, 17.779], [3.375, 1.064, 22.609], [0.298, 2.808, 21.72], [7.514, 9.925, 18.833], [7.213, 9.818, 21.066], [8.748, 4.472, 20.722], [2.764, 6.34, 20.726], [8.518, 9.812, 22.789], [0.297, 6.313, 21.722], [0.297, 9.812, 21.731], [6.322, 8.068, 21.69], [1.01, 4.561, 23.496], [4.322, 4.593, 20.765], [4.31, 1.102, 20.829], [8.736, 1.101, 18.504], [9.081, 4.599, 18.558], [1.384, 6.342, 19.059], [5.294, 6.91, 15.471], [9.735, 8.066, 22.432], [8.483, 7.833, 18.347], [3.377, 4.568, 22.608], [9.617, 8.78, 17.093], [5.327, 9.859, 20.184], [2.915, 9.746, 20.87], [10.163, 7.274, 15.003], [7.641, 6.017, 19.152], [4.622, 8.721, 14.466], [1.133, 8.252, 19.422], [1.009, 1.066, 23.505], [2.454, 3.592, 14.015], [2.844, 2.864, 20.893], [4.065, 3.669, 15.435], [1.516, 10.1, 16.984], [2.049, 2.813, 22.656], [1.008, 8.06, 23.503], [3.466, 10.326, 14.404], [2.181, 9.796, 18.797], [0.556, 4.409, 19.314], [3.05, 1.108, 19.202], [5.284, 2.826, 20.201], [8.208, 1.078, 12.76], [7.624, 7.313, 12.124], [0.508, 1.603, 16.39], [1.598, 4.892, 15.291], [8.4, 9.637, 14.652], [6.459, 7.795, 17.687], [9.607, 5.267, 15.125], [7.807, 5.014, 13.675], [6.192, 2.931, 13.17]]}, "run_times": ["melt and quench of 2 cells with the learned potential PET-MAD, 64 runs (153 atoms): 1,870 to 5,090 s each on 4 vCPUs (AMD EPYC, Intel Xeon).", "r²SCAN relaxation, 128 runs (153 atoms): 103 to 1,250 s each on 16 vCPUs (AMD EPYC, Intel Xeon).", "HSE06 single point, 4 runs (153 atoms): 381 to 768 s each on 16 vCPUs (AMD EPYC, Intel Xeon)."]}